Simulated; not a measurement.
{"material": "SrSnO₃/BaZr₀.₇₅Ti₀.₂₅O₃ on LaInO₃(001)", "family": "junctions of perovskite oxides", "design": {"substrate": "LaInO3", "face": "001", "first": "SrSnO3", "second": "BaZr0.75Ti0.25O3"}, "junction": "SrSnO₃/BaZr₀.₇₅Ti₀.₂₅O₃ on LaInO₃(001)", "structure": "perovskite", "substrate": "LaInO₃", "face": "(001)", "method": {"program": "dft", "version": "0.2.0 for most permittivities and relaxations of superlattices", "settings": "PAW at 520 eV. Each layer is relaxed in r²SCAN as a strained bulk crystal. Its band edges are those of a dielectric-dependent hybrid, which is PBE0 with its share of exact exchange set once to the inverse of the layer's electronic permittivity in r²SCAN. r²SCAN adds the shifts from a finer k-mesh and from spin–orbit coupling. The potentials at the atoms of an r²SCAN superlattice line up the two layers, whose middles are held while the interfaces relax, and the barriers are the mean of its two interfaces'."}, "check_against_measurements": {"summary": "The barrier for holes was compared with five measured junctions (Schafranek et al., 2011; Treske et al., 2015; Baniecki et al., 2017; Kim et al., 2019; Hoffmann et al., 2026), which are too few for a verdict. Two of the five are photoemission values that their authors think 0.3 and 0.4 eV too small, and two more junctions were left out since laboratories disagree. Its mean error was 0.58 eV in a value, more than the measured values' mean size of 0.34 eV, and 0.43 eV in a change between two junctions, which beats predicting no change (0.73 eV) only through one of the five. Two barriers calculated as 1.1 eV were measured as 0.16 and 0.30 eV, and one calculated as −0.54 eV as 0.15 eV. HSE06, which hadn't been chosen beforehand, did better on the same five, with 0.37 eV in a value and 0.16 eV in a change. The barrier for electrons did worse than predicting no change, with a mean error of 1.2 eV on six junctions, whose values were derived from valence offsets and gaps, or from tunnelling fits that their authors call underestimates (Kim et al., 2017 and 2019; Cho et al., 2021). Alloys and the gaps are unchecked.", "properties": {"barrier for holes": {"bar": "missed, with too few cases, an error in a change of 0.43 eV, against a bar of 0.35 and 0.73 for predicting no change, and an error in a value of 0.58 eV, against a bar of 0.17", "least_change_taken_as_resolved": "0.75 eV"}}, "failed": {"barrier for electrons": "an error in a change of 0.83 eV, against a bar of 0.13 and 0.27 for predicting no change"}}, "warnings": "An alloy is one small ordered cell, the interfaces are undoped, and the atoms don't vibrate. Whether a layer could be grown, or would relax its strain, separate or take another structure, is untested. Each bulk layer keeps a centre of inversion, so a ferroelectric is calculated unpolarised. The superlattice's free planes can polarise. In five junctions with a titanate, barring their moves in the plane changed the r²SCAN line-up by up to 0.05 eV. Relaxed in the DFT code's r²SCAN, eleven alloys' lattice constants lay from 0.1% below to 0.8% above the interpolated ones, so an alloy's strains can be out by that much. Two B cations in equal amounts are in rock-salt order, whose gap may be far from a random alloy's. The layers share an AO plane at one interface and a BO₂ plane at the other, and the barriers are the mean of the two. Those planes leave no charge even where the cations' valences differ, so any electron gas is left out.", "definitions": "The barrier for electrons is the second layer's conduction edge less the first's, and that for holes is the first's valence edge less the second's. Of the four methods, the last is the result, and the only one that the check against measurements speaks of. The substrate only sets the lattice in the plane. Strain is positive under tension, against a lattice that in an alloy is interpolated linearly between calculated ones.", "barriers_from_the_first_layer_into_the_second_eV": {"r²SCAN": {"electrons": 0.57, "holes": -0.069}, "HSE06": {"electrons": 0.844, "holes": -0.157}, "dielectric-dependent hybrid": {"electrons": 0.754, "holes": -0.379}, "that hybrid with spin–orbit coupling": {"electrons": 0.749, "holes": -0.386}}, "calculated_alignment": "staggered (type II)", "layers": [{"material": "SrSnO₃", "is_an_ordered_model_of_an_alloy": false, "strains_along_the_cell_vectors_in_the_plane_percent": [2.03, 2.03], "principal_strains_in_the_plane_percent": [2.03, 2.03], "strain_along_the_growth_percent": -1.48, "mean_bonds_A": {"Sn–O": 2.078}, "mean_B_O_B_angles_degrees": {"in the plane": 159.9, "across the plane": 155.3}, "electronic_permittivity_r2scan": 4.06, "share_of_exact_exchange": 0.246, "orbitals_of_the_edges_r2scan": {"valence": {"O 2p": 0.992, "Sr 4p": 0.005}, "conduction": {"O 2s": 0.223, "O 2p": 0.231, "Sn 5s": 0.447, "Sr 4s": 0.007, "Sr 5s": 0.091}}, "gap_eV": {"r²SCAN": 2.362, "HSE06": 3.249, "dielectric-dependent hybrid": 3.93, "that hybrid with spin–orbit coupling": 3.935}, "structure_before_relaxing_A": {"symbols": ["O", "O", "O", "O", "O", "O", "O", "O", "O", "O", "O", "O", "Sn", "Sn", "Sn", "Sn", "Sr", "Sr", "Sr", "Sr"], "cell": [[5.839, 0.0, 0.0], [0.0, 5.839, 0.0], [0.0, 0.0, 7.997134]], "positions": [[1.313775, 1.605725, -0.199917], [4.233275, 1.313775, 0.199917], [1.605725, 4.525225, -0.199917], [4.525225, 4.233275, 0.199917], [0.291966, 0.0, 1.999283], [2.627534, 2.9195, 1.999283], [1.313775, 1.605725, 4.198484], [4.233275, 1.313775, 3.79865], [1.605725, 4.525225, 4.198484], [4.525225, 4.233275, 3.79865], [-0.291966, 0.0, 5.99785], [3.211466, 2.9195, 5.99785], [0.0, 0.0, 0.0], [2.9195, 2.9195, 0.0], [0.0, 0.0, 3.998567], [2.9195, 2.9195, 3.998567], [2.9195, 0.0, 1.999283], [0.0, 2.9195, 1.999283], [2.9195, 0.0, 5.99785], [0.0, 2.9195, 5.99785]]}, "structure_after_relaxing_A": {"symbols": ["O", "O", "O", "O", "O", "O", "O", "O", "O", "O", "O", "O", "Sn", "Sn", "Sn", "Sn", "Sr", "Sr", "Sr", "Sr"], "cell": [[5.839, 0.0, 0.0], [0.0, 5.839, 0.0], [0.0, 0.0, 7.974003]], "positions": [[1.307789, 1.60917, 7.676494], [4.227289, 1.31033, 0.297509], [1.611711, 4.52867, 7.676494], [4.531211, 4.22983, 0.297509], [0.425934, 0.091807, 1.993501], [2.493566, 3.011307, 1.993501], [1.307789, 1.60917, 4.284511], [4.227289, 1.31033, 3.689492], [1.611711, 4.52867, 4.284511], [4.531211, 4.22983, 3.689492], [5.413066, -0.091807, 5.980503], [3.345434, 2.827693, 5.980503], [-0.0, 0.0, 0.0], [2.9195, 2.9195, 0.0], [0.0, 0.0, 3.987002], [2.9195, 2.9195, 3.987002], [2.951391, -0.149058, 1.993501], [-0.031891, 2.770442, 1.993501], [2.887609, 0.149058, 5.980503], [0.031891, 3.068558, 5.980503]]}}, {"material": "BaZr₀.₇₅Ti₀.₂₅O₃", "is_an_ordered_model_of_an_alloy": true, "strains_along_the_cell_vectors_in_the_plane_percent": [-0.56, -0.56], "principal_strains_in_the_plane_percent": [-0.56, -0.56], "strain_along_the_growth_percent": 0.42, "mean_bonds_A": {"Zr–O": 2.097, "Ti–O": 2.003}, "mean_B_O_B_angles_degrees": {"in the plane": 174.8, "across the plane": 180.0}, "electronic_permittivity_r2scan": 4.79, "share_of_exact_exchange": 0.209, "orbitals_of_the_edges_r2scan": {"valence": {"O 2p": 0.996}, "conduction": {"O 2p": 0.011, "Zr 4d": 0.29, "Ti 3d": 0.697}}, "gap_eV": {"r²SCAN": 2.862, "HSE06": 3.936, "dielectric-dependent hybrid": 4.305, "that hybrid with spin–orbit coupling": 4.298}, "structure_before_relaxing_A": {"symbols": ["O", "O", "O", "O", "O", "O", "O", "O", "O", "O", "O", "O", "Zr", "Zr", "Zr", "Ti", "Ba", "Ba", "Ba", "Ba"], "cell": [[5.839, 0.0, 0.0], [0.0, 5.839, 0.0], [0.0, 0.0, 8.33313]], "positions": [[1.313775, 1.605725, -0.20831], [4.233275, 1.313775, 0.20831], [1.605725, 4.525225, -0.20831], [4.525225, 4.233275, 0.20831], [0.291976, 0.0, 2.083283], [2.627524, 2.9195, 2.083283], [1.313775, 1.605725, 4.374875], [4.233275, 1.313775, 3.958255], [1.605725, 4.525225, 4.374875], [4.525225, 4.233275, 3.958255], [-0.291976, 0.0, 6.249848], [3.211476, 2.9195, 6.249848], [0.0, 0.0, 0.0], [2.9195, 2.9195, 0.0], [0.0, 0.0, 4.166565], [2.9195, 2.9195, 4.166565], [2.9195, 0.0, 2.083283], [0.0, 2.9195, 2.083283], [2.9195, 0.0, 6.249848], [0.0, 2.9195, 6.249848]]}, "structure_after_relaxing_A": {"symbols": ["O", "O", "O", "O", "O", "O", "O", "O", "O", "O", "O", "O", "Zr", "Zr", "Zr", "Ti", "Ba", "Ba", "Ba", "Ba"], "cell": [[5.839, 0.0, 0.0], [0.0, 5.839, 0.0], [-2.7e-05, -8.7e-05, 8.339499]], "positions": [[1.34581, 1.578197, 8.339111], [4.260714, 1.345835, 0.000346], [1.578259, 4.493078, 8.339153], [4.493163, 4.260716, 0.000388], [0.000455, 1.7e-05, 2.099287], [2.919062, 2.919469, 2.165859], [1.520544, 1.485738, 4.170051], [4.353208, 1.520517, 4.169491], [1.485765, 4.318396, 4.170008], [4.318429, 4.353175, 4.169448], [5.838518, -0.000104, 6.240212], [2.919912, 2.919444, 6.17364], [-0.0, 0.0, -0.0], [2.9195, 2.9195, -0.0], [-1.3e-05, -4.4e-05, 4.16975], [2.919487, 2.919456, 4.16975], [2.919487, -6.3e-05, 2.134859], [-2.2e-05, 2.919439, 2.134856], [2.919486, -2.4e-05, 6.20464], [-5e-06, 2.919474, 6.204643]]}}], "superlattice": {"thicknesses_A": {"BaZr₀.₇₅Ti₀.₂₅O₃": 22.9, "SrSnO₃": 25.9}, "atoms_held": [1, 3, 6, 8, 11, 14, 17, 20, 23, 26, 29, 31, 34, 36, 39, 42, 45, 48, 51, 53, 56, 59, 63, 66, 70, 73, 76, 79, 82, 85, 89, 92, 95, 98, 102, 105, 108, 111, 115, 118], "structure_before_relaxing_A": {"symbols": ["O", "O", "O", "O", "O", "O", "O", "O", "O", "O", "O", "O", "O", "O", "O", "O", "O", "O", "O", "O", "O", "O", "O", "O", "O", "O", "O", "O", "O", "O", "O", "O", "O", "Zr", "Zr", "Zr", "Zr", "Zr", "Zr", "Zr", "Zr", "Ti", "Ti", "Ti", "Ba", "Ba", "Ba", "Ba", "Ba", "Ba", "Ba", "Ba", "Ba", "Ba", "Ba", "O", "O", "O", "O", "O", "O", "O", "O", "O", "O", "O", "O", "O", "O", "O", "O", "O", "O", "O", "O", "O", "O", "O", "O", "O", "O", "O", "O", "O", "O", "O", "O", "O", "O", "O", "O", "O", "O", "O", "Sn", "Sn", "Sn", "Sn", "Sn", "Sn", "Sn", "Sn", "Sn", "Sn", "Sn", "Sn", "Sn", "Sr", "Sr", "Sr", "Sr", "Sr", "Sr", "Sr", "Sr", "Sr", "Sr", "Sr", "Sr", "Sr"], "cell": [[5.839, 0.0, 0.0], [0.0, 5.839, 0.0], [-7.4e-05, -0.000239, 48.849132]], "positions": [[1.345763, 1.578045, 48.848744], [1.34581, 1.578197, 8.339111], [1.345783, 1.57811, 16.67861], [4.260687, 1.345748, 8.339845], [4.26066, 1.345661, 16.679344], [1.578212, 4.492926, 48.848786], [1.578259, 4.493078, 8.339153], [1.578232, 4.492991, 16.678652], [4.493136, 4.260629, 8.339887], [4.493109, 4.260542, 16.679386], [0.000455, 1.7e-05, 2.099287], [0.000428, 5.83893, 10.438786], [0.000401, 5.838843, 18.778285], [2.919062, 2.919469, 2.165859], [2.919035, 2.919382, 10.505358], [2.919008, 2.919295, 18.844857], [1.520544, 1.485738, 4.170051], [1.520517, 1.485651, 12.50955], [1.52049, 1.485564, 20.849049], [4.353208, 1.520517, 4.169491], [4.353181, 1.52043, 12.50899], [4.353154, 1.520343, 20.848489], [1.485765, 4.318396, 4.170008], [1.485738, 4.318309, 12.509507], [1.485711, 4.318222, 20.849006], [4.318429, 4.353175, 4.169448], [4.318402, 4.353088, 12.508947], [4.318375, 4.353001, 20.848446], [5.838518, 5.838896, 6.240212], [5.838491, 5.838809, 14.579711], [2.919912, 2.919444, 6.17364], [2.919885, 2.919357, 14.513139], [2.919858, 2.91927, 22.852638], [-0.0, 0.0, -0.0], [5.838973, 5.838913, 8.339499], [5.838946, 5.838826, 16.678998], [2.919473, 2.919413, 8.339499], [2.919446, 2.919326, 16.678998], [5.838987, 5.838956, 4.16975], [5.83896, 5.838869, 12.509249], [5.838933, 5.838782, 20.848748], [2.919487, 2.919456, 4.16975], [2.91946, 2.919369, 12.509249], [2.919433, 2.919282, 20.848748], [2.919487, 5.838937, 2.134859], [2.91946, 5.83885, 10.474358], [2.919433, 5.838763, 18.813857], [5.838978, 2.919439, 2.134856], [5.838951, 2.919352, 10.474355], [5.838924, 2.919265, 18.813854], [2.919486, -2.4e-05, 6.20464], [2.919459, 5.838889, 14.544139], [-5e-06, 2.919474, 6.204643], [5.838968, 2.919387, 14.544142], [5.838941, 2.9193, 22.883641], [1.307715, 1.608931, 24.629614], [1.307715, 1.608931, 32.603617], [1.307715, 1.608931, 40.57762], [4.227215, 1.310091, 25.224632], [4.227215, 1.310091, 33.198635], [4.227215, 1.310091, 41.172638], [4.227289, 1.31033, 0.297509], [1.611637, 4.528431, 24.629614], [1.611637, 4.528431, 32.603617], [1.611637, 4.528431, 40.57762], [4.531137, 4.229591, 25.224632], [4.531137, 4.229591, 33.198635], [4.531137, 4.229591, 41.172638], [4.531211, 4.22983, 0.297509], [0.42586, 0.091568, 26.920624], [0.42586, 0.091568, 34.894627], [0.42586, 0.091568, 42.86863], [2.493492, 3.011068, 26.920624], [2.493492, 3.011068, 34.894627], [2.493492, 3.011068, 42.86863], [1.307715, 1.608931, 29.211634], [1.307715, 1.608931, 37.185637], [1.307715, 1.608931, 45.15964], [4.227215, 1.310091, 28.616615], [4.227215, 1.310091, 36.590618], [4.227215, 1.310091, 44.564621], [1.611637, 4.528431, 29.211634], [1.611637, 4.528431, 37.185637], [1.611637, 4.528431, 45.15964], [4.531137, 4.229591, 28.616615], [4.531137, 4.229591, 36.590618], [4.531137, 4.229591, 44.564621], [5.412992, 5.746954, 22.933623], [5.412992, 5.746954, 30.907626], [5.412992, 5.746954, 38.881629], [5.412992, 5.746954, 46.855632], [3.34536, 2.827454, 30.907626], [3.34536, 2.827454, 38.881629], [3.34536, 2.827454, 46.855632], [5.838926, 5.838761, 24.927123], [5.838926, 5.838761, 32.901126], [5.838926, 5.838761, 40.875129], [2.919426, 2.919261, 24.927123], [2.919426, 2.919261, 32.901126], [2.919426, 2.919261, 40.875129], [2.9195, 2.9195, -0.0], [5.838926, 5.838761, 28.914125], [5.838926, 5.838761, 36.888128], [5.838926, 5.838761, 44.862131], [2.919426, 2.919261, 28.914125], [2.919426, 2.919261, 36.888128], [2.919426, 2.919261, 44.862131], [2.951317, 5.689703, 26.920624], [2.951317, 5.689703, 34.894627], [2.951317, 5.689703, 42.86863], [5.807035, 2.770203, 26.920624], [5.807035, 2.770203, 34.894627], [5.807035, 2.770203, 42.86863], [2.887535, 0.148819, 22.933623], [2.887535, 0.148819, 30.907626], [2.887535, 0.148819, 38.881629], [2.887535, 0.148819, 46.855632], [0.031817, 3.068319, 30.907626], [0.031817, 3.068319, 38.881629], [0.031817, 3.068319, 46.855632]]}, "structure_after_relaxing_A": {"symbols": ["O", "O", "O", "O", "O", "O", "O", "O", "O", "O", "O", "O", "O", "O", "O", "O", "O", "O", "O", "O", "O", "O", "O", "O", "O", "O", "O", "O", "O", "O", "O", "O", "O", "Zr", "Zr", "Zr", "Zr", "Zr", "Zr", "Zr", "Zr", "Ti", "Ti", "Ti", "Ba", "Ba", "Ba", "Ba", "Ba", "Ba", "Ba", "Ba", "Ba", "Ba", "Ba", "O", "O", "O", "O", "O", "O", "O", "O", "O", "O", "O", "O", "O", "O", "O", "O", "O", "O", "O", "O", "O", "O", "O", "O", "O", "O", "O", "O", "O", "O", "O", "O", "O", "O", "O", "O", "O", "O", "O", "Sn", "Sn", "Sn", "Sn", "Sn", "Sn", "Sn", "Sn", "Sn", "Sn", "Sn", "Sn", "Sn", "Sr", "Sr", "Sr", "Sr", "Sr", "Sr", "Sr", "Sr", "Sr", "Sr", "Sr", "Sr", "Sr"], "cell": [[5.839, 0.0, 0.0], [0.0, 5.839, 0.0], [-7.4e-05, -0.000239, 48.849132]], "positions": [[1.42383, 1.535638, 48.701141], [1.34581, 1.578197, 8.339111], [1.343484, 1.582131, 16.66706], [4.260687, 1.345748, 8.339845], [4.263965, 1.348927, 16.702638], [1.530547, 4.429354, 48.694561], [1.578259, 4.493078, 8.339153], [1.582705, 4.497248, 16.659161], [4.493136, 4.260629, 8.339887], [4.495385, 4.259976, 16.699188], [0.133177, 0.00225, 2.107043], [0.000428, 5.83893, 10.438786], [0.048208, 5.826279, 18.788853], [2.796558, 2.926677, 2.172464], [2.919035, 2.919382, 10.505358], [2.86125, 2.923624, 18.851976], [1.517581, 1.494209, 4.221667], [1.520517, 1.485651, 12.50955], [1.526285, 1.454772, 20.935198], [4.348144, 1.51117, 4.134318], [4.353181, 1.52043, 12.50899], [4.353785, 1.517929, 20.768684], [1.490324, 4.319626, 4.224127], [1.485738, 4.318309, 12.509507], [1.501993, 4.336046, 20.936063], [4.326303, 4.35144, 4.136386], [4.318402, 4.353088, 12.508947], [4.305507, 4.350552, 20.784649], [5.819351, 5.840653, 6.243361], [5.838491, 5.838809, 14.579711], [2.942248, 2.919437, 6.171371], [2.919885, 2.919357, 14.513139], [3.094852, 2.870044, 22.822931], [-0.014895, 0.018657, 0.013504], [5.838973, 5.838913, 8.339499], [5.842475, 5.838488, 16.685089], [2.919473, 2.919413, 8.339499], [2.915402, 2.921135, 16.679954], [5.832321, 5.839147, 4.171807], [5.83896, 5.838869, 12.509249], [5.855469, 5.857097, 20.86194], [2.88541, 2.919247, 4.179165], [2.91946, 2.919369, 12.509249], [2.97067, 2.948501, 20.84682], [2.923651, 5.837173, 2.141994], [2.91946, 5.83885, 10.474358], [2.922549, 5.84578, 18.825868], [5.827943, 2.920952, 2.144372], [5.838951, 2.919352, 10.474355], [5.848842, 2.921825, 18.815796], [2.920358, 0.000709, 6.205844], [2.919459, 5.838889, 14.544139], [-0.008355, 2.919821, 6.205914], [5.838968, 2.919387, 14.544142], [5.860795, 2.940762, 22.858328], [1.380027, 1.547876, 24.710212], [1.307715, 1.608931, 32.603617], [1.306762, 1.608573, 40.576002], [4.269988, 1.32965, 25.124872], [4.227215, 1.310091, 33.198635], [4.226434, 1.304814, 41.174088], [4.317765, 1.423108, 0.191485], [1.652507, 4.541382, 24.647119], [1.611637, 4.528431, 32.603617], [1.614067, 4.527558, 40.575033], [4.531414, 4.231355, 25.151418], [4.531137, 4.229591, 33.198635], [4.534942, 4.224813, 41.173882], [4.426397, 4.325373, 0.186956], [0.398226, 0.059666, 26.916568], [0.42586, 0.091568, 34.894627], [0.428636, 0.087499, 42.86045], [2.529486, 3.01457, 26.900771], [2.493492, 3.011068, 34.894627], [2.497662, 3.010756, 42.869203], [1.298494, 1.616476, 29.183847], [1.307715, 1.608931, 37.185637], [1.298441, 1.61409, 45.151605], [4.22166, 1.301883, 28.599781], [4.227215, 1.310091, 36.590618], [4.215499, 1.28922, 44.580871], [1.614796, 4.531056, 29.201479], [1.611637, 4.528431, 37.185637], [1.627925, 4.535471, 45.157476], [4.541559, 4.218487, 28.615953], [4.531137, 4.229591, 36.590618], [4.547674, 4.205307, 44.584205], [5.579369, 5.829019, 22.909806], [5.414328, 5.751092, 30.905549], [5.412992, 5.746954, 38.881629], [5.498569, 5.784876, 46.831819], [3.340147, 2.82129, 30.901509], [3.34536, 2.827454, 38.881629], [3.293807, 2.845205, 46.863374], [5.868948, 5.817087, 24.922175], [5.838926, 5.838761, 32.901126], [5.839934, 5.835882, 40.870572], [2.924746, 2.910866, 24.888842], [2.919426, 2.919261, 32.901126], [2.92013, 2.916435, 40.875824], [2.933244, 2.9354, 0.055049], [5.834208, 5.835224, 28.910989], [5.838926, 5.838761, 36.888128], [5.848299, 5.826965, 44.844983], [2.924105, 2.922425, 28.900746], [2.919426, 2.919261, 36.888128], [2.916197, 2.909264, 44.868013], [2.944916, 5.707941, 26.867797], [2.951317, 5.689703, 34.894627], [2.955071, 5.680005, 42.871443], [5.822101, 2.771499, 26.91338], [5.807035, 2.770203, 34.894627], [5.808044, 2.761765, 42.870433], [2.935242, 0.078071, 22.841483], [2.884962, 0.15088, 30.898137], [2.887535, 0.148819, 38.881629], [2.920354, 0.114465, 46.867525], [0.033495, 3.067088, 30.901216], [0.031817, 3.068319, 38.881629], [0.013549, 3.023623, 46.867238]]}}, "run_times": ["r²SCAN relaxation of a strained layer in the DFT code, 4 runs (20 atoms): 37 to 72 s each on 16 vCPUs (AMD EPYC, Intel Xeon).", "r²SCAN bands and permittivity of a strained layer in the DFT code, 2 runs (20 atoms): 84 to 98 s each on 16 vCPUs (AMD EPYC).", "r²SCAN, HSE06, dielectric-dependent hybrid and spin–orbit levels of a strained layer in the DFT code, 2 runs (20 atoms): 149 to 161 s each on 16 vCPUs (AMD EPYC).", "r²SCAN relaxation of the superlattice (120 atoms): 358 s on 16 vCPUs (Intel Xeon)."]}